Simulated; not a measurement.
{"formula": "ZrTiGe2Te2", "space_group": "P4mm", "property": "band gap", "method": {"name": "HSE06, without phonons or spin–orbit coupling, but for the values that name the coupling", "program": "dft", "known_error": "In our tests HSE06 closed several narrow gaps, of up to 0.3 eV, and an optical one of 0.75 eV. A zero can also be false where the real crystal has a lower symmetry."}, "notes": ["The calculation keeps the crystal's symmetry, so it could miss a gap that needs orbitals or charges to order, or atoms to pair."], "values": {"band_gap_eV": 0.0, "band_gap_with_spin_orbit_eV": 0.0}, "structure": {"cell": {"a": 3.697, "c": 9.589}, "sites": [["Zr", "1a", 0, 0, 0], ["Ti", "1b", 0.5, 0.5, 0.4372], ["Ge", "2c", 0.5, 0, 0.2271], ["Te", "1a", 0, 0, 0.5621], ["Te", "1b", 0.5, 0.5, 0.8617]], "relaxed_in": "r²SCAN+rVV10", "starting_structure": "a calculated one from the Open Quantum Materials Database"}, "ground_state": {"method": "r²SCAN+rVV10", "program": "dft", "energy_above_hull_meV_per_atom": 9, "band_gap_eV": 0.0, "band_gap_with_spin_orbit_eV": 0.0, "magnetic_order": "none"}, "notes_on_the_results": {"notes": ["The valence and conduction bands overlap, by at least 0.39 eV.", "When HSE06 is made self-consistent with spin–orbit coupling, any gap is still under 0.05 eV."]}, "run_times": {"this_property": ["HSE06 single point with band energies (6 atoms, 150 k-points, bands at 11 k-points): 24 s on 16 vCPUs (AMD EPYC).", "HSE06 single point (6 atoms, 150 k-points): 15 s on 16 vCPUs (AMD EPYC).", "HSE06+SOC single point with band energies (6 atoms, 150 k-points, bands at 4 k-points): 3.7 min on 16 vCPUs (AMD EPYC).", "Together these used 70 vCPU-minutes."]}}